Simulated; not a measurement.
{"reaction": "Si(SiH3)F3 → SiF3 + SiH3", "what": "Loss of SiH3 from trifluoro(silyl)silane as a radical, in the gas", "ligands": {"SiH3": "silyl"}, "about": "Each species is calculated as one uncharged molecule in vacuum, in its lowest form found, whatever its form in a real solid, liquid or vapour. Molecules are chosen to fill series, and some have never been made.", "series": ["Loss of X from SiF3X as a radical, in the gas", "Loss of SiH3 from Si(SiH3)Z3 as a radical, in the gas"], "method": {"program": "The DFT code, in Gaussian basis sets, with all electrons and scalar relativity (X2C).", "structures": "Shapes, conformers and spins were searched with the learned potential OrbMol-v2. The lowest few of each spin were then relaxed in PBE0-D3(BJ), which also gave the harmonic vibrations. That used x2c-TZVPPall on C and H, and the energies' basis on other atoms.", "energies": "Single points on those structures, each with a search for lower electronic states, in x2c-TZVPPall (quadruple zeta from K on) with added diffuse functions, and with no counterpoise correction. Open shells are unrestricted, and so is a singlet where that lowers it. Each species has the spin that is lowest in ωB97M-V, which is the main method. ωB97M(2) is a double hybrid.", "CCSD(T)": "On restricted Hartree–Fock orbitals, in x2c-TZVPPall, plus MP2's change on going to x2c-QZVPPall with added diffuse functions. Hf to Hg instead have cc-pwCVTZ-PP and cc-pwCVQZ-PP, with core potentials. The valence is correlated, with any shells just under it, and the rest is frozen. It isn't extrapolated to a complete basis.", "thermal_terms": "An ideal gas at 1 bar, of rigid rotors with PBE0-D3(BJ)'s unscaled harmonic vibrations. The entropy of modes under about 100 cm⁻¹ is damped by Grimme's formula. Only one conformer counts, so entropies and free energies of floppy molecules are rough. All the methods share these terms, and the spin–orbit shift.", "charges_and_bond_orders": "Intrinsic charges and spin populations come from the DFT code's own form of intrinsic atomic orbitals, and bond orders are Wiberg–Mayer indices in similar orbitals.", "spin_orbit_coupling": "Only degenerate radicals' first-order lowering is counted, from their PBE0 orbitals, or for a free atom from the DFT code's built-in PBE atom."}, "check_against_measurements": "On 36 measured main-group bond enthalpies (nearly all to H, halogens or alkyls, and none of them to Ga or In), ωB97M-V is off by a mean of 10 kJ/mol (3.1%), and passes the marks that were set beforehand. Its changes between like molecules are 18% off, and 40 of the 40 clear ones have the right sign. The other methods' mean errors are PBE0-D3(BJ) 4.7% on 39, r²SCAN-D4 5.4% on 39, ωB97M(2) 3.3%, CCSD(T) 3.3% on 38. Cases that the two ωB97M functionals were probably fitted to don't count for those.", "check_of_the_search": "Of 139 random reactions that were searched again, with 2.5 times the effort and other random starts, 0 of 263 species and 2 of 32 saddles came out over 4 kJ/mol lower. The largest fall in a barrier was 41 kJ/mol (13%). The reaction enthalpies moved by a mean of 0.1 kJ/mol (0.04%). That leaves out 1 whose repeat hadn't ended.", "products_less_reactants": {"enthalpy_at_298_K_kJ_per_mol": {"ωB97M-V": 351.8, "PBE0-D3(BJ)": 334.4, "r²SCAN-D4": 320.5, "ωB97M(2)": 345.6, "CCSD(T)": 345.3}, "agreement": "The 5 values agree on its sign. They span 31 kJ/mol, or 9% of ωB97M-V's.", "its_parts_kJ_per_mol": {"ωB97M-V electronic energy": 361.4, "spin–orbit shift": 0.0, "PBE0-D3(BJ) zero-point energy": -12.3, "heating to 298 K": 2.7}, "PBE0-D3(BJ)_entropy_at_298_K_J_per_mol_K": 161, "ωB97M-V_Gibbs_energy_at_1_bar_kJ_per_mol": {"298 K": 304, "500 K": 270, "700 K": 238}, "D3(BJ)_dispersion's_part_of_PBE0's_value_kJ_per_mol": 6.1}, "the_broken_bond_in_PBE0-D3(BJ)": {"ligand": "SiH3", "distances_Å": {"Si–Si": 2.328}, "bond_order": 0.92, "relaxed_force_constant_N_per_m": 181, "ligand's_intrinsic_charge_e": -0.03, "ligand's_Bader_charge_e": 0.52, "electronic_energy_to_part_the_unrelaxed_fragments_kJ_per_mol": 344, "their_relaxation_afterwards_kJ_per_mol": {"the rest": -1, "the ligand": 0}}, "ceilings_on_the_rate": {"method": "A rough ceiling, as no path was searched: the equilibrium constant, times the rate at which the two products would rejoin if every collision of hard spheres 5 Å across did so, and at most kT/h. A barrier to rejoining, a change of spin or the need to line up makes the real rate lower, perhaps by powers of ten. It's the forward rate alone, in the high-pressure limit, so a small molecule at a reactor's pressure can be far slower, and a surface far faster. The rates aren't checked against measurements, and an error of 10 kJ/mol changes one 8-fold at 300 °C. The methods share their entropies, whose error can be tenfold too, and isn't in the spread.", "200 °C": {"log10_of_the_rate_per_s": {"ωB97M-V": -20.4, "PBE0-D3(BJ)": -18.5, "r²SCAN-D4": -17.0, "ωB97M(2)": -19.8, "CCSD(T)": -19.7}, "spread_across_methods_in_powers_of_ten": 3.4, "in_ωB97M-V": {"set_by": "the products' parting", "ΔH_kJ_per_mol": 350, "log10_of_the_prefactor_of_exp(−ΔH/RT)_per_s": 18.2}}, "300 °C": {"log10_of_the_rate_per_s": {"ωB97M-V": -13.7, "PBE0-D3(BJ)": -12.1, "r²SCAN-D4": -10.9, "ωB97M(2)": -13.1, "CCSD(T)": -13.1}, "spread_across_methods_in_powers_of_ten": 2.8, "in_ωB97M-V": {"set_by": "the products' parting", "ΔH_kJ_per_mol": 349, "log10_of_the_prefactor_of_exp(−ΔH/RT)_per_s": 18.1}}, "400 °C": {"log10_of_the_rate_per_s": {"ωB97M-V": -9.0, "PBE0-D3(BJ)": -7.6, "r²SCAN-D4": -6.6, "ωB97M(2)": -8.5, "CCSD(T)": -8.5}, "spread_across_methods_in_powers_of_ten": 2.4, "in_ωB97M-V": {"set_by": "the products' parting", "ΔH_kJ_per_mol": 348, "log10_of_the_prefactor_of_exp(−ΔH/RT)_per_s": 18.0}}}, "species": [{"species": "Si(SiH3)F3", "name": "trifluoro(silyl)silane", "formula": "H3F3Si2", "spin": "singlet", "starts_relaxed": {"by the learned potential": 16, "by DFT, until clearly higher": 4}, "in_PBE0-D3(BJ)": {"bonds_to_the_centre": [{"ligand": "SiH3", "count": 1, "distances_Å": {"Si–Si": 2.328}, "bond_order": 0.92, "relaxed_force_constant_N_per_m": 181, "ligand's_intrinsic_charge_e": -0.03}, {"ligand": "F", "count": 3, "distances_Å": {"Si–F": 1.582}, "bond_order": 0.68, "relaxed_force_constant_N_per_m": 555, "ligand's_intrinsic_charge_e": -0.55}], "angles_degrees": {"F–Si–F": [107], "F–Si–Si": [112]}, "centre's_charge_e": {"intrinsic": 1.68, "Bader": 2.04}, "dipole_moment_D": 2.15, "highest_filled_level_eV": -9.4, "orbital_gap_eV": 8.98, "zero_point_energy_kJ_per_mol": 89.8, "entropy_at_298_K_J_per_mol_K": 339, "strongest_harmonic_infrared_bands_[cm⁻¹,km/mol]": [[300, 68], [497, 63], [816, 350], [958, 385], [2245, 126]], "atoms_Å": "Si 0.000 0.000 0.000; Si 0.575 -0.750 -2.127; H -0.577 -1.490 -2.696; H 1.754 -1.642 -2.013; H 0.900 0.424 -2.973; F -1.255 0.962 -0.033; F -0.362 -1.197 0.969; F 1.180 0.804 0.681"}}, {"species": "SiF3", "name": "silicon trifluoride", "formula": "F3Si", "spin": "doublet", "⟨S²⟩_in_ωB97M-V": 0.751, "starts_relaxed": {"by the learned potential": 16, "by DFT, until clearly higher": 3}, "in_PBE0-D3(BJ)": {"bonds_to_the_centre": [{"ligand": "F", "count": 3, "distances_Å": {"Si–F": 1.581}, "bond_order": 0.73, "relaxed_force_constant_N_per_m": 555, "ligand's_intrinsic_charge_e": -0.54}], "angles_degrees": {"F–Si–F": [108]}, "centre's_charge_e": {"intrinsic": 1.63, "Bader": 2.55}, "centre's_intrinsic_spin_population": 0.83, "dipole_moment_D": 1.11, "highest_filled_level_eV": -7.92, "orbital_gap_eV": 4.48, "zero_point_energy_kJ_per_mol": 22.1, "entropy_at_298_K_J_per_mol_K": 283, "strongest_harmonic_infrared_bands_[cm⁻¹,km/mol]": [[282, 20], [399, 58], [826, 75], [954, 371]], "atoms_Å": "Si 0.000 0.000 0.000; F -1.015 0.765 0.940; F -0.079 0.652 -1.438; F 1.459 0.234 0.562"}}, {"species": "SiH3", "name": "silyl radical", "formula": "H3Si", "smiles": "[SiH3]", "spin": "doublet", "⟨S²⟩_in_ωB97M-V": 0.751}], "run_times": ["search over shapes, conformers and spins, with the learned potential OrbMol-v2, 3 runs (4 to 8 atoms): 11 to 37 s each on 4 vCPUs (AMD EPYC).", "PBE0-D3(BJ) relaxations and vibrations, in the DFT code, 3 runs (4 to 8 atoms): 9 to 126 s each on 4 vCPUs (AMD EPYC).", "single points in four functionals, with PBE0's charges and bond orders, in the DFT code, 3 runs (4 to 8 atoms): 11 to 44 s each on 4 vCPUs (AMD EPYC).", "CCSD(T) in a triple-zeta basis, and MP2 in a quadruple-zeta one, in the DFT code (8 atoms): 29 s on 8 vCPUs (AMD EPYC).", "CCSD(T) in a triple-zeta basis, and MP2 in a quadruple-zeta one, in the DFT code, 2 runs (4 atoms): 4 to 16 s each on 4 vCPUs (AMD EPYC).", "PBE0-D3(BJ) single points of the two unrelaxed fragments, in the DFT code (4 atoms): 6 s on 4 vCPUs (AMD EPYC)."]}